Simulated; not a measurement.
{"formula": "Tl2HgGeSe4", "space_group": "I-42m", "property": "spin–orbit splittings at the band edges", "method": {"name": "r²SCAN with spin–orbit coupling", "program": "dft", "known_error": "In our tests on 11 semiconductors with no atom heavier than tellurium, r²SCAN's split-off energies were typically 5% under the measured ones (in Carrier and Wei, arXiv:cond-mat/0403409), while its gaps are usually too narrow, and its spin splittings have had only one test against measurement (Sakano et al., arXiv:1205.3005)."}, "notes": ["The bands, and so the gap, were made self-consistent with spin–orbit coupling, with no atom moved.", "Coordinates of k are in the reciprocal axes of the conventional cell.", "The remaining notes are on the crystal's structure and ground state.", "Without spin–orbit coupling, a narrow gap in r²SCAN+rVV10 of a compound of Sb, Te, Hg or Tl can be too wide as well as too narrow.", "With spin–orbit coupling a gap in r²SCAN+rVV10 is usually too narrow, so it needn't be nearer the real one than the gap without."], "values": {"r²SCAN_gap_without_the_coupling_eV": 0.91, "r²SCAN_gap_with_the_coupling_eV": 0.76, "valence_top_at": "zone-boundary point k = (1, 0, 0)", "conduction_bottom_at": "zone-boundary point k = (1, 0, 0)", "valence_spin_splitting_meV": 0, "valence_spin_splitting_coefficient_α_eV_Å": "under 0.05", "conduction_spin_splitting_meV": 0, "conduction_spin_splitting_coefficient_α_eV_Å": 0.06}, "measured": ["Measured: band gap 1.28 eV (tetragonal I-42m, 300 K, optical absorption)."], "structure": {"cell": {"a": 7.971, "c": 6.809}, "sites": [["Tl", "4c", 0, 0.5, 0], ["Hg", "2a", 0, 0, 0], ["Ge", "2b", 0, 0, 0.5], ["Se", "8i", 0.167, 0.167, 0.2854]], "relaxed_in": "r²SCAN+rVV10", "starting_structure": "a calculated one, made by putting other elements into a structure from the Materials Project or the Crystallography Open Database and relaxing it with the learned potential PET-OMat"}, "ground_state": {"method": "r²SCAN+rVV10", "program": "dft", "energy_above_hull_meV_per_atom": 0, "magnetic_order": "none"}, "notes_on_the_results": {"notes": ["Without the coupling, neither edge is a threefold level that lies clear of the other bands, so no split-off energy is given.", "Spins at the valence edge: the band's two branches lie within 1 meV of each other. Near the zone-boundary point k = (1, 0, 0) they have no splitting that is linear in k, or one with a coefficient under 0.05 eV Å. The fit gives about 0.007, which is too small to be resolved here.", "Spins at the conduction edge: the band's two branches lie within 1 meV of each other. Near the zone-boundary point k = (1, 0, 0) they part by 2αk, with a linear coefficient α of 0.06 eV Å across [0 0 1] and next to nothing along it. The spins turn the opposite way to k as k goes round the point, in Dresselhaus's pattern. Their component along any one axis makes up at most 50% of their squared length, with each direction of k weighted by its splitting squared. Rashba's pattern makes up 0% of the spins' squared length, with the same weights."]}, "run_times": {"this_property": ["r²SCAN single point, 2 runs (8 atoms): 7 s (45 k-points) and 14 s (192 k-points) on 4 vCPUs (Intel Xeon).", "r²SCAN single point with band energies, 2 runs (8 atoms, 5×5×5 k-mesh): 16 s (bands at 9 k-points) and 37 s (bands at 59 k-points) on 4 vCPUs (Intel Xeon).", "r²SCAN+SOC single point with band energies (8 atoms, 4×4×4 k-mesh, with a search for the band edges over many further k-points): 30 s on 16 vCPUs (Intel Xeon).", "Together these used 13 vCPU-minutes."]}}